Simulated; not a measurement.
{"film": "amorphous In–Ga–Zn oxide (In:Ga:Zn = 2:3:1)", "defect": "an oxygen vacancy", "method": "Plane-wave PAW DFT in VASP 6.6.1, with the potentials In_d, Ga_d_GW, Zn, O and H, at 450 eV, in a periodic amorphous cell of about 72 metal atoms, made self-consistent at the one k-point (¼, ¼, ¼). Each run begins with a rough one in PBEsol, which in a charged cell gives a BRMIX warning, as it starts from neutral atoms. Every run is a single point at a structure that r²SCAN relaxed in our DFT code, in a cell that a learned potential had quenched. A defect's structure is a minimum from a search about one site. It needn't be the lowest there, nor its charge the stable one. The cell has one defect for about 100 O, and a uniform background cancels any charge. Its O are matched to the perfect film's by the least movement, which also names any vacant site, and a distance from the defect is from the nearest of that site and its H. r²SCAN and LAK are meta-GGAs, and HSE06 is a screened hybrid. A quadrupole coupling, as NMR sees it, is C_Q = eQV_zz/h, where V_zz is the largest principal value in size of the electric field gradient at the nucleus, with the atoms at rest and no spin. η is that tensor's asymmetry, from 0 to 1, and near 1 the sign of C_Q means little. Q is 2.85783 for ²H, −25.58 for ¹⁷O, 772 for ¹¹⁵In, 107 for ⁷¹Ga and 122 for ⁶⁷Zn, in mb (Pyykkö, Mol. Phys. 116, 1328, 2018), the last good to 8%. The cores are frozen, so their polarisation is left out. The atoms described are any H, any hydroxyl's O, the nearest metal to any H on metal and, where electrons are trapped, the nearby metal or pair of metals whose spheres gain most s electrons in r²SCAN. Beside an H, those must also match the metals that hold the electrons in our DFT code. If that leaves no O or no metal, the most changed one is added, which is that within 4 Å whose 1s level the defect moves most, up or down. In, Ga and Zn count as bonded to O within 2.65, 2.35 and 2.5 Å, and to H within 2.45, 2.2 and 2.25, and H to O within 1.3.", "film's_making": "The film is modelled by 8 cubic, periodic and stoichiometric cells of 174 atoms, with no surface and no hydrogen of their own. A learned potential cooled each from a melt, at 10 K/ps from 1,900 to 700 K, at no pressure. r²SCAN relaxed the cells to zero pressure, though a cube keeps a shear stress of about 1 GPa, and aged them: it put a vacancy (neutral, and +2) or a proton at each O, or a hydride beside each metal atom, relaxed, undid that and relaxed again, and kept any form that was over 0.04 eV lower with no O–O or metal–metal bond. A wider search can still find lower ones. A sputtered or ALD film isn't made so, and its structure may differ.", "known_errors": "Against PySCF's r²SCAN with all electrons in 11 small molecules, the gradients at In, Ga and Zn were on average 10 to 12% too small with the usual potentials, and 2 to 4% with semicore ones, which free the next s and p shells. With either they were about 4% too small at O, and 3% too large at H. In four cells of amorphous InGaZnO₄, semicore potentials raised In's by 10%, Ga's by 9% and Zn's by 4%. No value here is corrected for that. In five defects' cells with the usual potentials, a cutoff of 600 eV or four k-points moved an element's in r²SCAN by under 1% on average. No larger cell was tried, and no second code has repeated a film.", "lab_check": "Against seven measured couplings of Zn, Ga and O in crystalline oxides and hydroxides, r²SCAN's median miss was 20%, which misses our bar of 15%, LAK's 20% and HSE06's 18%. r²SCAN's were 20 to 26% too small at three Ga, 43% at the one Zn, and up to 17% too large at three O. With semicore potentials, which we tried afterwards, its median miss was 18%. We found none at In or H, or in a film.", "series": "Quadrupole couplings: oxygen vacancies in amorphous In–Ga–Zn oxide (In:Ga:Zn = 2:3:1)", "cell": {"name": "cell 4, site 168", "atoms_with_no_defect": "In24 Ga36 Zn12 O102", "side_Å": 13.04, "film's_density_g/cm³": 5.81}, "charge": "0", "metals_about_the_vacant_site_in_the_perfect_film": "In2Ga", "atoms_within_4_Å_of_the_defect_or_described_below,_by_their_numbers_in_this_cell,_xyz_in_Å": "the vacant site: 0.00 0.00 0.00; Ga 50: -0.20 -1.51 0.23; In 21: 1.28 0.67 0.82; O 126: -1.87 -1.41 -0.61; O 170: -1.69 1.27 1.26; In 7: -2.26 0.83 -0.70; O 114: 1.59 1.92 -0.95; O 72: -1.05 1.24 -2.30; Ga 30: 0.79 1.19 -2.46; O 140: 0.80 -2.78 -0.62; O 141: -0.89 -2.05 2.01; Zn 64: -1.81 -0.19 2.48; O 82: 1.24 -0.52 -2.99; O 100: 3.18 -0.04 1.42; Zn 61: 2.00 -2.10 -2.02; O 81: 1.82 2.06 2.28; O 104: -0.41 0.21 3.80", "nuclei": [{"nucleus": "¹⁷O of atom 170", "is": "the most changed O within 4 Å", "neighbours_(and_how_many_O_each_metal_has)": "Zn at 1.91 Å (4 O), In at 2.09 Å (5 O), In at 2.11 Å (5 O)", "from_the_defect_Å": 2.46, "in_the_perfect_film": "Zn at 1.88 Å (4 O), In at 2.07 Å (5 O), In at 2.09 Å (6 O)", "moved_from_there_Å": 0.39, "in_the_perfect_film_in_r²SCAN": {"C_Q_MHz": 6.01, "η": 0.55}, "C_Q_MHz": {"r²SCAN": 4.95, "LAK": 4.59, "HSE06": 5.23}, "η": {"r²SCAN": 0.45, "LAK": 0.45, "HSE06": 0.47}}, {"nucleus": "¹¹⁵In of atom 21", "is": "a metal with a share of the trapped electrons", "neighbours": "O at 2.08, 2.11 and 2.18 Å; nearest metal Ga at 2.71 Å", "from_the_defect_Å": 1.66, "in_the_perfect_film": "O at 2.01, 2.02, 2.05 and 2.10 Å; nearest metal In at 3.23 Å", "moved_from_there_Å": 0.42, "s_electrons_gained_in_r²SCAN": 0.1, "in_the_perfect_film_in_r²SCAN": {"C_Q_MHz": -315, "η": 0.58}, "C_Q_MHz": {"r²SCAN": -381, "LAK": -390, "HSE06": -407}, "η": {"r²SCAN": 0.35, "LAK": 0.33, "HSE06": 0.34}}, {"nucleus": "⁷¹Ga of atom 50", "is": "a metal with a share of the trapped electrons", "neighbours": "O at 1.82, 1.87 and 1.99 Å; nearest metal In at 2.71 Å", "from_the_defect_Å": 1.54, "in_the_perfect_film": "O at 1.79, 1.82, 1.83 and 1.95 Å; nearest metal Ga at 3.13 Å", "moved_from_there_Å": 0.36, "s_electrons_gained_in_r²SCAN": 0.06, "in_the_perfect_film_in_r²SCAN": {"C_Q_MHz": -17.8, "η": 0.81}, "C_Q_MHz": {"r²SCAN": 21.6, "LAK": 22.3, "HSE06": 22.6}, "η": {"r²SCAN": 0.08, "LAK": 0.12, "HSE06": 0.1}}], "other_atoms_within_4_Å": {"columns": "the atom (and its neighbours), its distance from the defect in Å, C_Q in MHz in the perfect film in r²SCAN, the same here in r²SCAN, LAK and HSE06, and η here in r²SCAN", "rows": ["O 126 (InGa2) 2.42 5.41 5.72 5.34 5.98 0.74", "In 7 (5 O, was 6 O) 2.51 256 207 207 217 0.69", "O 114 (InGa2) 2.67 5.33 5.59 5.18 5.82 0.46", "O 72 (InGaZn) 2.82 5.25 5.85 5.41 6.05 0.52", "Ga 30 (4 O) 2.84 11.3 -5.0 -4.9 -5.2 0.80", "O 140 (GaZn2) 2.96 5.50 5.67 5.26 5.88 0.51", "O 141 (InGa2Zn) 3.01 2.79 -2.56 -2.41 -2.66 0.80", "Zn 64 (4 O) 3.07 21.6 -21.3 -21.5 -22.0 0.88", "O 82 (Ga2Zn) 3.28 5.73 5.63 5.21 5.86 0.33", "O 100 (In2Ga) 3.48 4.15 4.01 3.58 4.31 0.50", "Zn 61 (4 O) 3.53 5.0 6.9 6.9 7.2 0.72", "O 81 (In3) 3.57 5.95 5.97 5.57 6.22 0.21", "O 104 (InGaZn) 3.83 -5.47 -5.36 -5.05 -5.62 0.84"]}, "run_times": ["r²SCAN ground state, with core levels and field gradients, in VASP, 2 runs (173 to 174 atoms): 650 to 665 s each on 16 vCPUs (AMD EPYC, Intel Xeon).", "LAK ground state, with core levels and field gradients, in VASP (173 atoms): 663 s on 16 vCPUs (AMD EPYC).", "HSE06 ground state, with core levels and field gradients, in VASP (173 atoms): 2,964 s on 16 vCPUs (AMD EPYC)."]}